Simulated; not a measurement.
{"material": "amorphous La₀.₅Y₀.₅O₁.₀₉N₀.₂₇ on 4H-SiC", "family": "amorphous insulators on GaN and silicon carbide", "design": {"channel": "4H-SiC", "host": "La", "guest": "Y", "share": 0.5, "nitrogen": 0.2}, "what": "one periodic stack of amorphous La₀.₅Y₀.₅O₁.₀₉N₀.₂₇ and 4H-SiC(0001), with two interfaces", "formula": "La19Y19C120H24N12O51Si120", "method": "Quenched from the melt with the learned potential PET-MAD, and partly relaxed in r²SCAN with the channel's inner planes held. The barriers use this stack's line-up, HSE06 edges for the channel, and dielectric-dependent PBE0 edges for the vibrating glass. The channel is two mirrored halves, whose backs are capped with hydrogen and face each other across a gap.", "check_against_measurements": {"summary": "Barriers for holes were compared with 18 photoemission values from three groups, mostly of simple oxides on GaN. A change of insulator within one group's values was 0.63 eV off, against 1.03 eV for predicting no change, but among the metal oxides alone it was hardly better than predicting no change. Barriers for electrons failed the same check (1.6 eV off, no better than no change), and oxynitrides, the interface's own dipole and the other properties are unchecked.", "properties": {"barrier for holes": {"bar": "missed, with an error in a change of 0.63 eV, where 0.5 was allowed and predicting no change gives 1.03", "least_change_taken_as_resolved": "0.65 eV"}}, "failed": {"barrier for electrons": "an error in a change of 1.63 eV, against a bar of 0.50 and 1.60 for predicting no change"}}, "known_limit": "Against 12 measured cases on GaN and SiC, ten of this method's conduction edges were within about 0.8 eV, as often high as low. MgO's was about 3 eV too low, and that of an oxide of Al and Ti 1.5 eV too high. So a change in the barrier for electrons between insulators was no better than predicting none.", "caveats": ["By our own rule, a cell is partly crystallised if its cations' strongest Bragg peak is over half a perfect crystal's. Glassy ones have 0.15 to 0.4 of it, and some lie between.", "The hybrid's gaps of these glasses can miss those of real films by about 2 eV either way. Silica's is 9.9 eV against a measured 8.9 (Afanas'ev and Stesmans, 2000), and MgO's barriers on GaN are 2.3 eV for holes and 0.1 for electrons, against a measured 1.2 and 2.8 (Supardan and colleagues, 2019)."], "quench_ps": 13.8, "partly_crystallised": false, "strongest_bragg_peak_of_the_cations": 0.342, "barriers_ev": {"electrons": -0.369, "holes": 0.793}, "r2scan_gap_at_one_k_point_ev": 1.296, "largest_force_left_ev_angstrom": 0.073, "structure_from_learned_potential": {"lattice_angstrom": [[9.228, 5.328, 0.0], [-9.228, 5.328, 0.0], [0.0, 0.0, 47.847]], "sites_fractional": [["Si", 0.0024, 0.504, 0.5727], ["Si", 0.1639, 0.8361, 0.5733], ["Si", 0.9941, 0.996, 0.5736], ["Si", 0.1645, 0.336, 0.574], ["Si", 0.3325, 0.6679, 0.5725], ["Si", 0.3246, 0.1626, 0.5729], ["Si", 0.5035, 0.5002, 0.5758], ["Si", 0.6637, 0.8326, 0.5742], ["Si", 0.498, 0.0111, 0.5744], ["Si", 0.6691, 0.3321, 0.5676], ["Si", 0.8323, 0.6645, 0.5728], ["Si", 0.8308, 0.1653, 0.5722], ["C", 0.1667, 0.6695, 0.5593], ["C", 0.3293, 0.0009, 0.5593], ["C", 0.1608, 0.1665, 0.5603], ["C", 0.3346, 0.4996, 0.5606], ["C", 0.4994, 0.8382, 0.5609], ["C", 0.4968, 0.3303, 0.5602], ["C", 0.6656, 0.6666, 0.5603], ["C", 0.8303, 0.9979, 0.5598], ["C", 0.6673, 0.1656, 0.5578], ["C", 0.8355, 0.5019, 0.5587], ["C", 0.9968, 0.8327, 0.5595], ["C", 0.9991, 0.3348, 0.5598], ["Si", 0.1668, 0.6674, 0.5202], ["Si", 0.3326, 0.9999, 0.5204], ["Si", 0.1653, 0.1665, 0.5206], ["Si", 0.3338, 0.4997, 0.5209], ["Si", 0.5001, 0.8346, 0.521], ["Si", 0.4994, 0.3327, 0.5203], ["Si", 0.6661, 0.6668, 0.5208], ["Si", 0.8326, 0.9991, 0.5205], ["Si", 0.6666, 0.1661, 0.5193], ["Si", 0.8338, 0.5003, 0.5195], ["Si", 0.9994, 0.8335, 0.5204], ["Si", 0.0002, 0.3337, 0.5204], ["C", 0.1667, 0.5, 0.5071], ["C", 0.3333, 0.8333, 0.5071], ["C", 0.1667, 1.0, 0.5071], ["C", 0.3333, 0.3333, 0.5071], ["C", 0.5, 0.6667, 0.5071], ["C", 0.5, 0.1667, 0.5071], ["C", 0.6667, 0.5, 0.5071], ["C", 0.8333, 0.8333, 0.5071], ["C", 0.6667, 1.0, 0.5071], ["C", 0.8333, 0.3333, 0.5071], ["C", 0.0, 0.6667, 0.5071], ["C", 0.0, 0.1667, 0.5071], ["Si", 0.1667, 0.5, 0.4675], ["Si", 0.3333, 0.8333, 0.4675], ["Si", 0.1667, 1.0, 0.4675], ["Si", 0.3333, 0.3333, 0.4675], ["Si", 0.5, 0.6667, 0.4675], ["Si", 0.5, 0.1667, 0.4675], ["Si", 0.6667, 0.5, 0.4675], ["Si", 0.8333, 0.8333, 0.4675], ["Si", 0.6667, 1.0, 0.4675], ["Si", 0.8333, 0.3333, 0.4675], ["Si", 0.0, 0.6667, 0.4675], ["Si", 0.0, 0.1667, 0.4675], ["C", 0.1667, 0.6667, 0.4543], ["C", 0.3333, 0.0, 0.4543], ["C", 0.1667, 0.1667, 0.4543], ["C", 0.3333, 0.5, 0.4543], ["C", 0.5, 0.8333, 0.4543], ["C", 0.5, 0.3333, 0.4543], ["C", 0.6667, 0.6667, 0.4543], ["C", 0.8333, 0.0, 0.4543], ["C", 0.6667, 0.1667, 0.4543], ["C", 0.8333, 0.5, 0.4543], ["C", 0.0, 0.8333, 0.4543], ["C", 0.0, 0.3333, 0.4543], ["Si", 0.1667, 0.6667, 0.4149], ["Si", 0.3333, 0.0, 0.4149], ["Si", 0.1667, 0.1667, 0.4149], ["Si", 0.3333, 0.5, 0.4149], ["Si", 0.5, 0.8333, 0.4149], ["Si", 0.5, 0.3333, 0.4149], ["Si", 0.6667, 0.6667, 0.4149], ["Si", 0.8333, 0.0, 0.4149], ["Si", 0.6667, 0.1667, 0.4149], ["Si", 0.8333, 0.5, 0.4149], ["Si", 0.0, 0.8333, 0.4149], ["Si", 0.0, 0.3333, 0.4149], ["C", 1.0, 0.5, 0.4018], ["C", 0.1667, 0.8333, 0.4018], ["C", 0.0, 0.0, 0.4018], ["C", 0.1667, 0.3333, 0.4018], ["C", 0.3333, 0.6667, 0.4018], ["C", 0.3333, 0.1667, 0.4018], ["C", 0.5, 0.5, 0.4018], ["C", 0.6667, 0.8333, 0.4018], ["C", 0.5, 1.0, 0.4018], ["C", 0.6667, 0.3333, 0.4018], ["C", 0.8333, 0.6667, 0.4018], ["C", 0.8333, 0.1667, 0.4018], ["Si", 1.0, 0.5, 0.3623], ["Si", 0.1667, 0.8333, 0.3623], ["Si", 0.0, 0.0, 0.3623], ["Si", 0.1667, 0.3333, 0.3623], ["Si", 0.3333, 0.6667, 0.3623], ["Si", 0.3333, 0.1667, 0.3623], ["Si", 0.5, 0.5, 0.3623], ["Si", 0.6667, 0.8333, 0.3623], ["Si", 0.5, 1.0, 0.3623], ["Si", 0.6667, 0.3333, 0.3623], ["Si", 0.8333, 0.6667, 0.3623], ["Si", 0.8333, 0.1667, 0.3623], ["C", 0.1667, 0.6667, 0.3491], ["C", 0.3333, 0.0, 0.3491], ["C", 0.1667, 0.1667, 0.3491], ["C", 0.3333, 0.5, 0.3491], ["C", 0.5, 0.8333, 0.3491], ["C", 0.5, 0.3333, 0.3491], ["C", 0.6667, 0.6667, 0.3491], ["C", 0.8333, 0.0, 0.3491], ["C", 0.6667, 0.1667, 0.3491], ["C", 0.8333, 0.5, 0.3491], ["C", 0.0, 0.8333, 0.3491], ["C", 0.0, 0.3333, 0.3491], ["H", 0.1667, 0.6667, 0.3267], ["H", 0.3333, 0.0, 0.3267], ["H", 0.1667, 0.1667, 0.3267], ["H", 0.3333, 0.5, 0.3267], ["H", 0.5, 0.8333, 0.3267], ["H", 0.5, 0.3333, 0.3267], ["H", 0.6667, 0.6667, 0.3267], ["H", 0.8333, 0.0, 0.3267], ["H", 0.6667, 0.1667, 0.3267], ["H", 0.8333, 0.5, 0.3267], ["H", 0.0, 0.8333, 0.3267], ["H", 0.0, 0.3333, 0.3267], ["Si", 0.9995, 0.4987, 0.0042], ["Si", 0.1716, 0.8415, 0.0], ["Si", 0.0014, 0.0041, 0.9998], ["Si", 0.1661, 0.336, 0.9996], ["Si", 0.3344, 0.6682, 0.9997], ["Si", 0.3384, 0.172, 0.9996], ["Si", 0.5062, 0.5037, 0.9984], ["Si", 0.6691, 0.8392, 0.9964], ["Si", 0.5051, 0.0068, 0.9989], ["Si", 0.6711, 0.3376, 0.9997], ["Si", 0.845, 0.6683, 0.0005], ["Si", 0.8339, 0.1699, 0.9983], ["C", 0.1684, 0.6709, 0.0132], ["C", 0.3376, 0.0046, 0.0131], ["C", 0.1698, 0.1706, 0.0128], ["C", 0.3363, 0.5022, 0.0125], ["C", 0.5011, 0.8362, 0.0121], ["C", 0.5037, 0.3373, 0.013], ["C", 0.6737, 0.6712, 0.0114], ["C", 0.8342, 0.0033, 0.0124], ["C", 0.6695, 0.1702, 0.013], ["C", 0.8347, 0.5004, 0.0148], ["C", 0.0052, 0.8389, 0.0136], ["C", 0.0007, 0.3329, 0.014], ["Si", 0.1669, 0.6674, 0.0529], ["Si", 0.3342, 0.0008, 0.0524], ["Si", 0.1673, 0.1675, 0.0523], ["Si", 0.3343, 0.5003, 0.0521], ["Si", 0.5007, 0.8341, 0.0518], ["Si", 0.5005, 0.3341, 0.0523], ["Si", 0.6679, 0.6678, 0.0515], ["Si", 0.8328, 0.0002, 0.0518], ["Si", 0.667, 0.1668, 0.0522], ["Si", 0.833, 0.4996, 0.0535], ["Si", 0.0008, 0.8346, 0.0527], ["Si", 0.9997, 0.3327, 0.053], ["C", 0.1667, 0.5, 0.0657], ["C", 0.3333, 0.8333, 0.0657], ["C", 0.1667, 1.0, 0.0657], ["C", 0.3333, 0.3333, 0.0657], ["C", 0.5, 0.6667, 0.0657], ["C", 0.5, 0.1667, 0.0657], ["C", 0.6667, 0.5, 0.0657], ["C", 0.8333, 0.8333, 0.0657], ["C", 0.6667, 1.0, 0.0657], ["C", 0.8333, 0.3333, 0.0657], ["C", 0.0, 0.6667, 0.0657], ["C", 0.0, 0.1667, 0.0657], ["Si", 0.1667, 0.5, 0.1052], ["Si", 0.3333, 0.8333, 0.1052], ["Si", 0.1667, 1.0, 0.1052], ["Si", 0.3333, 0.3333, 0.1052], ["Si", 0.5, 0.6667, 0.1052], ["Si", 0.5, 0.1667, 0.1052], ["Si", 0.6667, 0.5, 0.1052], ["Si", 0.8333, 0.8333, 0.1052], ["Si", 0.6667, 1.0, 0.1052], ["Si", 0.8333, 0.3333, 0.1052], ["Si", 0.0, 0.6667, 0.1052], ["Si", 0.0, 0.1667, 0.1052], ["C", 0.1667, 0.6667, 0.1184], ["C", 0.3333, 0.0, 0.1184], ["C", 0.1667, 0.1667, 0.1184], ["C", 0.3333, 0.5, 0.1184], ["C", 0.5, 0.8333, 0.1184], ["C", 0.5, 0.3333, 0.1184], ["C", 0.6667, 0.6667, 0.1184], ["C", 0.8333, 0.0, 0.1184], ["C", 0.6667, 0.1667, 0.1184], ["C", 0.8333, 0.5, 0.1184], ["C", 0.0, 0.8333, 0.1184], ["C", 0.0, 0.3333, 0.1184], ["Si", 0.1667, 0.6667, 0.1579], ["Si", 0.3333, 0.0, 0.1579], ["Si", 0.1667, 0.1667, 0.1579], ["Si", 0.3333, 0.5, 0.1579], ["Si", 0.5, 0.8333, 0.1579], ["Si", 0.5, 0.3333, 0.1579], ["Si", 0.6667, 0.6667, 0.1579], ["Si", 0.8333, 0.0, 0.1579], ["Si", 0.6667, 0.1667, 0.1579], ["Si", 0.8333, 0.5, 0.1579], ["Si", 0.0, 0.8333, 0.1579], ["Si", 0.0, 0.3333, 0.1579], ["C", 1.0, 0.5, 0.1709], ["C", 0.1667, 0.8333, 0.1709], ["C", 0.0, 0.0, 0.1709], ["C", 0.1667, 0.3333, 0.1709], ["C", 0.3333, 0.6667, 0.1709], ["C", 0.3333, 0.1667, 0.1709], ["C", 0.5, 0.5, 0.1709], ["C", 0.6667, 0.8333, 0.1709], ["C", 0.5, 1.0, 0.1709], ["C", 0.6667, 0.3333, 0.1709], ["C", 0.8333, 0.6667, 0.1709], ["C", 0.8333, 0.1667, 0.1709], ["Si", 1.0, 0.5, 0.2105], ["Si", 0.1667, 0.8333, 0.2105], ["Si", 0.0, 0.0, 0.2105], ["Si", 0.1667, 0.3333, 0.2105], ["Si", 0.3333, 0.6667, 0.2105], ["Si", 0.3333, 0.1667, 0.2105], ["Si", 0.5, 0.5, 0.2105], ["Si", 0.6667, 0.8333, 0.2105], ["Si", 0.5, 1.0, 0.2105], ["Si", 0.6667, 0.3333, 0.2105], ["Si", 0.8333, 0.6667, 0.2105], ["Si", 0.8333, 0.1667, 0.2105], ["C", 0.1667, 0.6667, 0.2237], ["C", 0.3333, 0.0, 0.2237], ["C", 0.1667, 0.1667, 0.2237], ["C", 0.3333, 0.5, 0.2237], ["C", 0.5, 0.8333, 0.2237], ["C", 0.5, 0.3333, 0.2237], ["C", 0.6667, 0.6667, 0.2237], ["C", 0.8333, 0.0, 0.2237], ["C", 0.6667, 0.1667, 0.2237], ["C", 0.8333, 0.5, 0.2237], ["C", 0.0, 0.8333, 0.2237], ["C", 0.0, 0.3333, 0.2237], ["H", 0.1667, 0.6667, 0.246], ["H", 0.3333, 0.0, 0.246], ["H", 0.1667, 0.1667, 0.246], ["H", 0.3333, 0.5, 0.246], ["H", 0.5, 0.8333, 0.246], ["H", 0.5, 0.3333, 0.246], ["H", 0.6667, 0.6667, 0.246], ["H", 0.8333, 0.0, 0.246], ["H", 0.6667, 0.1667, 0.246], ["H", 0.8333, 0.5, 0.246], ["H", 0.0, 0.8333, 0.246], ["H", 0.0, 0.3333, 0.246], ["O", 0.5325, 0.1284, 0.839], ["N", 0.4006, 0.797, 0.6598], ["La", 0.7706, 0.7676, 0.7933], ["N", 0.2168, 0.2389, 0.917], ["La", 0.7479, 0.7177, 0.9372], ["O", 0.977, 0.1776, 0.6604], ["O", 0.8775, 0.6588, 0.9675], ["O", 0.9098, 0.2957, 0.7199], ["N", 0.5101, 0.0599, 0.6083], ["O", 0.6075, 0.7032, 0.6767], ["N", 0.1852, 0.0571, 0.8523], ["O", 0.5557, 0.909, 0.8795], ["O", 0.7754, 0.0742, 0.8336], ["O", 0.9512, 0.9282, 0.9114], ["La", 0.5476, 0.2896, 0.6257], ["N", 0.8284, 0.8376, 0.743], ["O", 0.9375, 0.2365, 0.8935], ["N", 0.7894, 0.4918, 0.7182], ["La", 0.3473, 0.3012, 0.7388], ["O", 0.0075, 0.5129, 0.6065], ["La", 0.4016, 0.5556, 0.6421], ["O", 0.1547, 0.3364, 0.6086], ["N", 0.4253, 0.4525, 0.8548], ["Y", 0.0081, 0.6086, 0.697], ["O", 0.9865, 0.9872, 0.6081], ["Y", 0.4594, 0.7669, 0.6991], ["La", 0.6172, 0.9873, 0.6386], ["O", 0.3269, 0.6632, 0.6064], ["O", 0.5314, 0.2364, 0.7322], ["O", 0.6691, 0.127, 0.7734], ["Y", 0.1739, 0.0195, 0.9354], ["La", 0.0711, 0.926, 0.7261], ["O", 0.3484, 0.9927, 0.9152], ["O", 0.3141, 0.6599, 0.9657], ["Y", 0.4483, 0.0126, 0.7474], ["Y", 0.077, 0.629, 0.9467], ["La", 0.476, 0.8345, 0.9325], ["O", 0.665, 0.832, 0.6086], ["O", 0.0072, 0.007, 0.9659], ["O", 0.9925, 0.8297, 0.8067], ["La", 0.9847, 0.8216, 0.8724], ["Y", 0.5708, 0.6969, 0.8678], ["O", 0.8365, 0.6526, 0.6065], ["Y", 0.9796, 0.1595, 0.9343], ["La", 0.3446, 0.5046, 0.8159], ["O", 0.1233, 0.351, 0.8369], ["La", 0.6222, 0.388, 0.8535], ["O", 0.5584, 0.7381, 0.8203], ["O", 0.1502, 0.3372, 0.9659], ["N", 0.1437, 0.719, 0.8502], ["O", 0.7517, 0.6621, 0.8587], ["Y", 0.7391, 0.6699, 0.7085], ["O", 0.8211, 0.161, 0.6058], ["La", 0.2131, 0.6124, 0.7557], ["O", 0.3972, 0.8174, 0.7733], ["Y", 0.5288, 0.2031, 0.9371], ["N", 0.518, 0.4918, 0.6108], ["Y", 0.9384, 0.335, 0.6361], ["Y", 0.1945, 0.7069, 0.6346], ["O", 0.2098, 0.5749, 0.9165], ["O", 0.1054, 0.1615, 0.7239], ["N", 0.9446, 0.7729, 0.6839], ["Y", 0.1462, 0.1691, 0.6352], ["O", 0.9819, 0.6441, 0.9073], ["O", 0.3451, 0.1701, 0.9656], ["O", 0.8431, 0.1831, 0.9648], ["La", 0.5574, 0.9589, 0.8124], ["O", 0.1602, 0.842, 0.6068], ["O", 0.5914, 0.0028, 0.7138], ["O", 0.3062, 0.525, 0.7225], ["O", 0.6255, 0.2616, 0.8933], ["O", 0.5283, 0.6531, 0.912], ["Y", 0.9306, 0.2663, 0.8128], ["O", 0.5081, 0.5044, 0.9644], ["La", 0.8294, 0.7899, 0.6387], ["Y", 0.7037, 0.2556, 0.7011], ["O", 0.1752, 0.8421, 0.9656], ["O", 0.9999, 0.4769, 0.784], ["O", 0.2904, 0.3266, 0.6674], ["O", 0.7457, 0.5404, 0.7961], ["O", 0.3275, 0.3383, 0.7835], ["Y", 0.1116, 0.3366, 0.6931], ["O", 0.6798, 0.3484, 0.9661], ["O", 0.9625, 0.1085, 0.7866], ["O", 0.1961, 0.7673, 0.7253], ["N", 0.6636, 0.8433, 0.9612], ["Y", 0.7268, 0.1408, 0.8735], ["O", 0.266, 0.055, 0.7587], ["N", 0.0877, 0.5082, 0.6667], ["O", 0.8581, 0.4022, 0.8413], ["La", 0.3426, 0.9611, 0.8678], ["Y", 0.9773, 0.6167, 0.8166], ["La", 0.0569, 0.5087, 0.8793], ["O", 0.7085, 0.2525, 0.6562], ["La", 0.1612, 0.0823, 0.8038], ["O", 0.5109, 0.0218, 0.9647], ["Y", 0.3271, 0.4629, 0.9357], ["La", 0.8467, 0.0778, 0.744], ["O", 0.3144, 0.1694, 0.6071], ["Y", 0.2007, 0.2535, 0.8717], ["La", 0.7514, 0.39, 0.7628]]}, "structure_after_r2scan": {"lattice_angstrom": [[9.228, 5.328, 0.0], [-9.228, 5.328, 0.0], [0.0, 0.0, 47.847]], "sites_fractional": [["Si", 0.0015, 0.5012, 0.5729], ["Si", 0.1637, 0.8344, 0.5732], ["Si", 0.9922, 0.9927, 0.5731], ["Si", 0.1637, 0.3346, 0.5738], ["Si", 0.3316, 0.6667, 0.5728], ["Si", 0.3226, 0.1596, 0.5726], ["Si", 0.5041, 0.4996, 0.576], ["Si", 0.6628, 0.8318, 0.574], ["Si", 0.4974, 0.0124, 0.5742], ["Si", 0.6663, 0.3295, 0.5641], ["Si", 0.8322, 0.6645, 0.5726], ["Si", 0.8321, 0.1643, 0.572], ["C", 0.1655, 0.6673, 0.5596], ["C", 0.3286, 0.9995, 0.5591], ["C", 0.1598, 0.165, 0.5602], ["C", 0.3348, 0.4989, 0.561], ["C", 0.4983, 0.8378, 0.5613], ["C", 0.4964, 0.3291, 0.5605], ["C", 0.6653, 0.6658, 0.5604], ["C", 0.8293, 0.9966, 0.5597], ["C", 0.6679, 0.1649, 0.5576], ["C", 0.8331, 0.4989, 0.5592], ["C", 0.997, 0.8308, 0.5593], ["C", 0.9988, 0.3336, 0.5597], ["Si", 0.1669, 0.6669, 0.5204], ["Si", 0.332, 0.9991, 0.5203], ["Si", 0.1646, 0.1657, 0.5206], ["Si", 0.334, 0.5, 0.5211], ["Si", 0.4995, 0.8345, 0.5211], ["Si", 0.4986, 0.3325, 0.5197], ["Si", 0.666, 0.6671, 0.5208], ["Si", 0.8327, 0.9989, 0.5204], ["Si", 0.667, 0.1654, 0.5188], ["Si", 0.8342, 0.5004, 0.5192], ["Si", 0.9994, 0.8333, 0.5203], ["Si", 0.0006, 0.3335, 0.5204], ["C", 0.1667, 0.5, 0.5071], ["C", 0.3333, 0.8333, 0.5071], ["C", 0.1667, 1.0, 0.5071], ["C", 0.3333, 0.3333, 0.5071], ["C", 0.5, 0.6667, 0.5071], ["C", 0.5, 0.1667, 0.5071], ["C", 0.6667, 0.5, 0.5071], ["C", 0.8333, 0.8333, 0.5071], ["C", 0.6667, 1.0, 0.5071], ["C", 0.8333, 0.3333, 0.5071], ["C", 0.0, 0.6667, 0.5071], ["C", 0.0, 0.1667, 0.5071], ["Si", 0.1667, 0.5, 0.4675], ["Si", 0.3333, 0.8333, 0.4675], ["Si", 0.1667, 1.0, 0.4675], ["Si", 0.3333, 0.3333, 0.4675], ["Si", 0.5, 0.6667, 0.4675], ["Si", 0.5, 0.1667, 0.4675], ["Si", 0.6667, 0.5, 0.4675], ["Si", 0.8333, 0.8333, 0.4675], ["Si", 0.6667, 1.0, 0.4675], ["Si", 0.8333, 0.3333, 0.4675], ["Si", 0.0, 0.6667, 0.4675], ["Si", 0.0, 0.1667, 0.4675], ["C", 0.1667, 0.6667, 0.4543], ["C", 0.3333, 0.0, 0.4543], ["C", 0.1667, 0.1667, 0.4543], ["C", 0.3333, 0.5, 0.4543], ["C", 0.5, 0.8333, 0.4543], ["C", 0.5, 0.3333, 0.4543], ["C", 0.6667, 0.6667, 0.4543], ["C", 0.8333, 0.0, 0.4543], ["C", 0.6667, 0.1667, 0.4543], ["C", 0.8333, 0.5, 0.4543], ["C", 0.0, 0.8333, 0.4543], ["C", 0.0, 0.3333, 0.4543], ["Si", 0.1667, 0.6667, 0.4149], ["Si", 0.3333, 0.0, 0.4149], ["Si", 0.1667, 0.1667, 0.4149], ["Si", 0.3333, 0.5, 0.4149], ["Si", 0.5, 0.8333, 0.4149], ["Si", 0.5, 0.3333, 0.4149], ["Si", 0.6667, 0.6667, 0.4149], ["Si", 0.8333, 0.0, 0.4149], ["Si", 0.6667, 0.1667, 0.4149], ["Si", 0.8333, 0.5, 0.4149], ["Si", 0.0, 0.8333, 0.4149], ["Si", 0.0, 0.3333, 0.4149], ["C", 1.0, 0.5, 0.4018], ["C", 0.1667, 0.8333, 0.4018], ["C", 0.0, 0.0, 0.4018], ["C", 0.1667, 0.3333, 0.4018], ["C", 0.3333, 0.6667, 0.4018], ["C", 0.3333, 0.1667, 0.4018], ["C", 0.5, 0.5, 0.4018], ["C", 0.6667, 0.8333, 0.4018], ["C", 0.5, 1.0, 0.4018], ["C", 0.6667, 0.3333, 0.4018], ["C", 0.8333, 0.6667, 0.4018], ["C", 0.8333, 0.1667, 0.4018], ["Si", 1.0, 0.5, 0.3623], ["Si", 0.1667, 0.8333, 0.3623], ["Si", 0.0, 0.0, 0.3623], ["Si", 0.1667, 0.3333, 0.3623], ["Si", 0.3333, 0.6667, 0.3623], ["Si", 0.3333, 0.1667, 0.3623], ["Si", 0.5, 0.5, 0.3623], ["Si", 0.6667, 0.8333, 0.3623], ["Si", 0.5, 1.0, 0.3623], ["Si", 0.6667, 0.3333, 0.3623], ["Si", 0.8333, 0.6667, 0.3623], ["Si", 0.8333, 0.1667, 0.3623], ["C", 0.1667, 0.6667, 0.3491], ["C", 0.3333, 0.0, 0.3491], ["C", 0.1667, 0.1667, 0.3491], ["C", 0.3333, 0.5, 0.3491], ["C", 0.5, 0.8333, 0.3491], ["C", 0.5, 0.3333, 0.3491], ["C", 0.6667, 0.6667, 0.3491], ["C", 0.8333, 0.0, 0.3491], ["C", 0.6667, 0.1667, 0.3491], ["C", 0.8333, 0.5, 0.3491], ["C", 0.0, 0.8333, 0.3491], ["C", 0.0, 0.3333, 0.3491], ["H", 0.1667, 0.6667, 0.3267], ["H", 0.3333, 0.0, 0.3267], ["H", 0.1667, 0.1667, 0.3267], ["H", 0.3333, 0.5, 0.3267], ["H", 0.5, 0.8333, 0.3267], ["H", 0.5, 0.3333, 0.3267], ["H", 0.6667, 0.6667, 0.3267], ["H", 0.8333, 0.0, 0.3267], ["H", 0.6667, 0.1667, 0.3267], ["H", 0.8333, 0.5, 0.3267], ["H", 0.0, 0.8333, 0.3267], ["H", 0.0, 0.3333, 0.3267], ["Si", 0.9987, 0.4966, 0.01], ["Si", 0.1698, 0.8396, 0.0], ["Si", 0.0007, 0.0019, 0.0001], ["Si", 0.1658, 0.3334, 0.9999], ["Si", 0.3339, 0.6648, 0.9997], ["Si", 0.3361, 0.1684, 0.9996], ["Si", 0.5038, 0.4999, 0.9985], ["Si", 0.6691, 0.8372, 0.9963], ["Si", 0.5032, 0.0033, 0.9991], ["Si", 0.6678, 0.3332, 0.9997], ["Si", 0.8444, 0.6665, 0.0005], ["Si", 0.8314, 0.1678, 0.9987], ["C", 0.1666, 0.6678, 0.0129], ["C", 0.3361, 0.0016, 0.0131], ["C", 0.1688, 0.1684, 0.0129], ["C", 0.3353, 0.4999, 0.0125], ["C", 0.5002, 0.8335, 0.0119], ["C", 0.5019, 0.3344, 0.0129], ["C", 0.6727, 0.6684, 0.011], ["C", 0.8336, 0.002, 0.0123], ["C", 0.6677, 0.1676, 0.0132], ["C", 0.8326, 0.4974, 0.0149], ["C", 0.0037, 0.8365, 0.0136], ["C", 0.9997, 0.331, 0.0142], ["Si", 0.1673, 0.6677, 0.0536], ["Si", 0.3338, 0.0008, 0.0523], ["Si", 0.1676, 0.1672, 0.0522], ["Si", 0.3346, 0.4998, 0.0521], ["Si", 0.5009, 0.8335, 0.0517], ["Si", 0.4998, 0.333, 0.0522], ["Si", 0.6679, 0.6678, 0.0513], ["Si", 0.8323, 0.9996, 0.0517], ["Si", 0.6661, 0.1659, 0.0522], ["Si", 0.8316, 0.4989, 0.0541], ["Si", 0.0005, 0.8347, 0.0526], ["Si", 0.9994, 0.3314, 0.0538], ["C", 0.1667, 0.5, 0.0657], ["C", 0.3333, 0.8333, 0.0657], ["C", 0.1667, 1.0, 0.0657], ["C", 0.3333, 0.3333, 0.0657], ["C", 0.5, 0.6667, 0.0657], ["C", 0.5, 0.1667, 0.0657], ["C", 0.6667, 0.5, 0.0657], ["C", 0.8333, 0.8333, 0.0657], ["C", 0.6667, 1.0, 0.0657], ["C", 0.8333, 0.3333, 0.0657], ["C", 0.0, 0.6667, 0.0657], ["C", 0.0, 0.1667, 0.0657], ["Si", 0.1667, 0.5, 0.1052], ["Si", 0.3333, 0.8333, 0.1052], ["Si", 0.1667, 1.0, 0.1052], ["Si", 0.3333, 0.3333, 0.1052], ["Si", 0.5, 0.6667, 0.1052], ["Si", 0.5, 0.1667, 0.1052], ["Si", 0.6667, 0.5, 0.1052], ["Si", 0.8333, 0.8333, 0.1052], ["Si", 0.6667, 1.0, 0.1052], ["Si", 0.8333, 0.3333, 0.1052], ["Si", 0.0, 0.6667, 0.1052], ["Si", 0.0, 0.1667, 0.1052], ["C", 0.1667, 0.6667, 0.1184], ["C", 0.3333, 0.0, 0.1184], ["C", 0.1667, 0.1667, 0.1184], ["C", 0.3333, 0.5, 0.1184], ["C", 0.5, 0.8333, 0.1184], ["C", 0.5, 0.3333, 0.1184], ["C", 0.6667, 0.6667, 0.1184], ["C", 0.8333, 0.0, 0.1184], ["C", 0.6667, 0.1667, 0.1184], ["C", 0.8333, 0.5, 0.1184], ["C", 0.0, 0.8333, 0.1184], ["C", 0.0, 0.3333, 0.1184], ["Si", 0.1667, 0.6667, 0.1579], ["Si", 0.3333, 0.0, 0.1579], ["Si", 0.1667, 0.1667, 0.1579], ["Si", 0.3333, 0.5, 0.1579], ["Si", 0.5, 0.8333, 0.1579], ["Si", 0.5, 0.3333, 0.1579], ["Si", 0.6667, 0.6667, 0.1579], ["Si", 0.8333, 0.0, 0.1579], ["Si", 0.6667, 0.1667, 0.1579], ["Si", 0.8333, 0.5, 0.1579], ["Si", 0.0, 0.8333, 0.1579], ["Si", 0.0, 0.3333, 0.1579], ["C", 1.0, 0.5, 0.1709], ["C", 0.1667, 0.8333, 0.1709], ["C", 0.0, 0.0, 0.1709], ["C", 0.1667, 0.3333, 0.1709], ["C", 0.3333, 0.6667, 0.1709], ["C", 0.3333, 0.1667, 0.1709], ["C", 0.5, 0.5, 0.1709], ["C", 0.6667, 0.8333, 0.1709], ["C", 0.5, 1.0, 0.1709], ["C", 0.6667, 0.3333, 0.1709], ["C", 0.8333, 0.6667, 0.1709], ["C", 0.8333, 0.1667, 0.1709], ["Si", 1.0, 0.5, 0.2105], ["Si", 0.1667, 0.8333, 0.2105], ["Si", 0.0, 0.0, 0.2105], ["Si", 0.1667, 0.3333, 0.2105], ["Si", 0.3333, 0.6667, 0.2105], ["Si", 0.3333, 0.1667, 0.2105], ["Si", 0.5, 0.5, 0.2105], ["Si", 0.6667, 0.8333, 0.2105], ["Si", 0.5, 1.0, 0.2105], ["Si", 0.6667, 0.3333, 0.2105], ["Si", 0.8333, 0.6667, 0.2105], ["Si", 0.8333, 0.1667, 0.2105], ["C", 0.1667, 0.6667, 0.2237], ["C", 0.3333, 0.0, 0.2237], ["C", 0.1667, 0.1667, 0.2237], ["C", 0.3333, 0.5, 0.2237], ["C", 0.5, 0.8333, 0.2237], ["C", 0.5, 0.3333, 0.2237], ["C", 0.6667, 0.6667, 0.2237], ["C", 0.8333, 0.0, 0.2237], ["C", 0.6667, 0.1667, 0.2237], ["C", 0.8333, 0.5, 0.2237], ["C", 0.0, 0.8333, 0.2237], ["C", 0.0, 0.3333, 0.2237], ["H", 0.1667, 0.6667, 0.246], ["H", 0.3333, 0.0, 0.246], ["H", 0.1667, 0.1667, 0.246], ["H", 0.3333, 0.5, 0.246], ["H", 0.5, 0.8333, 0.246], ["H", 0.5, 0.3333, 0.246], ["H", 0.6667, 0.6667, 0.246], ["H", 0.8333, 0.0, 0.246], ["H", 0.6667, 0.1667, 0.246], ["H", 0.8333, 0.5, 0.246], ["H", 0.0, 0.8333, 0.246], ["H", 0.0, 0.3333, 0.246], ["O", 0.5181, 0.1037, 0.8402], ["N", 0.3953, 0.8102, 0.6596], ["La", 0.751, 0.739, 0.7927], ["N", 0.2039, 0.2242, 0.9174], ["La", 0.7371, 0.7021, 0.9376], ["O", 0.9726, 0.1657, 0.6599], ["O", 0.8771, 0.6506, 0.9676], ["O", 0.9034, 0.2708, 0.719], ["N", 0.5172, 0.0744, 0.6077], ["O", 0.5877, 0.6839, 0.6779], ["N", 0.1722, 0.0374, 0.8535], ["O", 0.5429, 0.891, 0.8798], ["O", 0.7656, 0.0543, 0.8346], ["O", 0.9407, 0.9129, 0.9114], ["La", 0.5268, 0.2806, 0.6294], ["N", 0.8222, 0.814, 0.7424], ["O", 0.922, 0.2172, 0.8942], ["N", 0.785, 0.4729, 0.7183], ["La", 0.3329, 0.2751, 0.7419], ["O", 0.0032, 0.5071, 0.6069], ["La", 0.3948, 0.5458, 0.6418], ["O", 0.1529, 0.3339, 0.6086], ["N", 0.4042, 0.4328, 0.8565], ["Y", 0.0047, 0.5894, 0.6968], ["O", 0.9803, 0.9789, 0.6075], ["Y", 0.433, 0.7564, 0.6982], ["La", 0.6132, 0.9862, 0.6374], ["O", 0.325, 0.6607, 0.6069], ["O", 0.5226, 0.2162, 0.7329], ["O", 0.6617, 0.1074, 0.7742], ["Y", 0.1659, 0.0075, 0.9353], ["La", 0.0643, 0.9038, 0.7254], ["O", 0.3421, 0.9797, 0.9156], ["O", 0.3086, 0.654, 0.9659], ["Y", 0.4437, 0.9936, 0.7488], ["Y", 0.0708, 0.6227, 0.9464], ["La", 0.4709, 0.8259, 0.9329], ["O", 0.6612, 0.8284, 0.6086], ["O", 0.0066, 0.0023, 0.9662], ["O", 0.9647, 0.8022, 0.8107], ["La", 0.9696, 0.8023, 0.8725], ["Y", 0.5558, 0.6747, 0.8688], ["O", 0.8381, 0.6508, 0.6063], ["Y", 0.9676, 0.1445, 0.9353], ["La", 0.324, 0.4818, 0.818], ["O", 0.1013, 0.3308, 0.8386], ["La", 0.5975, 0.3627, 0.8537], ["O", 0.5469, 0.7156, 0.8212], ["O", 0.1441, 0.3327, 0.9664], ["N", 0.1332, 0.6933, 0.8498], ["O", 0.7319, 0.6313, 0.8618], ["Y", 0.7288, 0.6488, 0.7076], ["O", 0.8224, 0.1599, 0.6056], ["La", 0.2096, 0.5887, 0.7567], ["O", 0.3938, 0.796, 0.7736], ["Y", 0.5241, 0.1937, 0.9378], ["N", 0.5191, 0.4855, 0.6112], ["Y", 0.9382, 0.3296, 0.6365], ["Y", 0.1899, 0.7041, 0.6347], ["O", 0.1939, 0.5558, 0.9172], ["O", 0.0967, 0.1348, 0.7229], ["N", 0.9364, 0.7503, 0.6833], ["Y", 0.1382, 0.1595, 0.6336], ["O", 0.9842, 0.6444, 0.9082], ["O", 0.3405, 0.163, 0.9654], ["O", 0.8421, 0.1861, 0.9653], ["La", 0.5468, 0.9358, 0.8136], ["O", 0.1632, 0.8413, 0.6068], ["O", 0.5822, 0.9843, 0.7147], ["O", 0.2905, 0.4818, 0.7256], ["O", 0.6175, 0.2511, 0.894], ["O", 0.5171, 0.6398, 0.913], ["Y", 0.9154, 0.2433, 0.8127], ["O", 0.5022, 0.4976, 0.9644], ["La", 0.8205, 0.7813, 0.638], ["Y", 0.6965, 0.2363, 0.7017], ["O", 0.1722, 0.835, 0.9657], ["O", 0.9901, 0.4584, 0.7846], ["O", 0.2944, 0.3108, 0.6647], ["O", 0.7277, 0.5147, 0.7962], ["O", 0.3106, 0.3111, 0.7866], ["Y", 0.1089, 0.3155, 0.6933], ["O", 0.6767, 0.3443, 0.9662], ["O", 0.9523, 0.0901, 0.7864], ["O", 0.2047, 0.7416, 0.7233], ["N", 0.6653, 0.8399, 0.9607], ["Y", 0.7123, 0.1247, 0.8736], ["O", 0.2541, 0.0252, 0.7599], ["N", 0.0996, 0.4978, 0.6673], ["O", 0.8394, 0.3783, 0.8419], ["La", 0.3267, 0.9361, 0.8688], ["Y", 0.9603, 0.5906, 0.8178], ["La", 0.0402, 0.4861, 0.8802], ["O", 0.7082, 0.2488, 0.6569], ["La", 0.1437, 0.0526, 0.8049], ["O", 0.509, 0.0158, 0.9649], ["Y", 0.3178, 0.4495, 0.9358], ["La", 0.8368, 0.0534, 0.7437], ["O", 0.3098, 0.1638, 0.6067], ["Y", 0.1773, 0.2297, 0.8727], ["La", 0.7432, 0.3693, 0.7628]]}, "definitions": "The barrier for holes is the channel's valence edge less the insulator's, and that for electrons is the insulator's conduction edge less the channel's. By our own rule, the glass's valence edge passes over one filled level for every 20 anions, which in oxides usually puts it 0.2 to 0.7 eV under the highest, and with nitrogen can put it further. Its conduction edge passes over up to as many empty levels that are spread over fewer than ten atoms.", "run_times": ["r²SCAN and HSE06 on the channel's crystal (8 atoms): 8 s on 16 vCPUs (Intel Xeon).", "melt, quench and vibrations of the glass with PET-MAD, 6 runs (95 atoms): 1,228 to 1,261 s each on 4 vCPUs (AMD EPYC).", "r²SCAN relaxation of the glass in the DFT code, 6 runs (95 atoms): 163 to 711 s each on 16 vCPUs (AMD EPYC, Intel Xeon).", "levels of the glass in the DFT code, once with HSE06 and twice with dielectric-dependent PBE0, 6 runs (95 atoms): 277 to 1,342 s each on 16 vCPUs (AMD EPYC, Intel Xeon).", "melt and quench of the insulator on the channel with PET-MAD, 10 runs (269 atoms): 788 to 1,867 s each on 16 vCPUs (AMD EPYC, Intel Xeon).", "r²SCAN relaxation of the stack in the DFT code, 10 runs (365 atoms): 252 to 620 s each on 16 vCPUs (AMD EPYC, Intel Xeon)."]}